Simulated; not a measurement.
{"formula": "La2MgCrO6", "space_group": "C2/m", "property": "electric field gradients and quadrupole couplings", "method": {"name": "r²SCAN+U (U = 1 eV on Cr)", "program": "dft", "known_error": "In our tests on 74 crystals, none a known magnet or with a U, 83 quadrupole couplings lay typically 10% from the measured ones, but small ones can be far off, and in four salts with nearly degenerate d orbitals Fe's Mössbauer splittings were mostly 1.6 to 3 times too large."}, "notes": ["The gradients are for atoms at rest. Vzz is the tensor's principal value of largest size. A coupling is the size of eQVzz/h, for the isotope's tabulated quadrupole moment Q (Stone, IAEA, INDC(NDS)-0833, 2021). A site's number counts its element's sites in the structure's order.", "The gradients are those of the magnetic state, whose order, uneven filling of the orbitals or slight distortion can give a site a gradient or an asymmetry that the structure's symmetry forbids. Where it makes a site's atoms differ, the largest is given. An NQR line leaves out the hyperfine field of that order, which would split it.", "The remaining notes are on the crystal's structure and ground state.", "r²SCAN+U can choose the wrong magnetic order, or give one to a crystal that really has none."], "caution": "Some of these results are doubtful; see the notes after them.", "values": {"sites": {"La": {"Vzz_1e21_V_per_m2": 11.0, "asymmetry": 0.94, "Vzz_axis": "at 90° to its shortest bond (to O)", "isotope": "139La", "quadrupole_coupling_size_MHz": 54.8, "highest_NQR_line_MHz": 10.6}, "Mg": {"Vzz_1e21_V_per_m2": 0.23, "asymmetry": 0.86, "isotope": "25Mg", "quadrupole_coupling_size_MHz": 1.09, "highest_NQR_line_MHz": 0.296}, "Cr": {"Vzz_1e21_V_per_m2": -8.43, "asymmetry": 0.09, "isotope": "53Cr", "quadrupole_coupling_size_MHz": 30.6, "highest_NQR_line_MHz": 15.3}, "O1": {"Vzz_1e21_V_per_m2": 3.41, "asymmetry": 0.62, "isotope": "17O", "quadrupole_coupling_size_MHz": 2.11, "highest_NQR_line_MHz": 0.594}, "O2": {"Vzz_1e21_V_per_m2": -2.79, "asymmetry": 0.62, "isotope": "17O", "quadrupole_coupling_size_MHz": 1.73, "highest_NQR_line_MHz": 0.487}}}, "structure": {"cell": {"a": 9.568, "b": 5.434, "c": 5.515, "beta": 124.71}, "sites": [["La", "4i", 0.2502, 0, 0.7461], ["Mg", "2a", 0, 0, 0], ["Cr", "2d", 0, 0.5, 0.5], ["O", "4i", 0.2559, 0, 0.1812], ["O", "8j", 0.0397, 0.2575, 0.301]], "relaxed_in": "r²SCAN+U (U = 1 eV on Cr)", "starting_structure": "a calculated one from the Alexandria database"}, "ground_state": {"method": "r²SCAN+U", "program": "dft", "energy_above_hull_meV_per_atom": 0, "magnetic_order": "antiferromagnetic"}, "notes_on_the_results": {"notes": ["Where the asymmetry is near 1, Vzz's sign and axis say little.", "The remaining notes are on the crystal's structure and ground state.", "The electrons with a U may settle in several states, and this is the lowest that a search found in this cell.", "In our tests on oxides of tetravalent or pentavalent Cr, so narrow a gap in r²SCAN with a U was typically a quarter of HSE06's. So it may be several times too narrow, though the only one that we could set against measurement was too wide."]}, "run_times": {"this_property": ["r²SCAN+U single point with electric field gradients (20 atoms, 192 k-points, spin-polarised): 28 s on 16 vCPUs (AMD EPYC)."]}}